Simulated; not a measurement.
{"formula": "K4CaPu3O12", "space_group": "Im-3m", "property": "magnetic ground state among collinear orders", "method": {"name": "r²SCAN+U (U = 1 eV on Pu)", "program": "dft", "known_error": "Our tests don't give its error for the magnetic order of a compound of Np or Pu, and it can choose the wrong order, or give one to a crystal that really has none."}, "notes": ["The moments are spins alone, and a site's is that within a sphere whose radius is about 0.4 of its atom's shortest bond.", "A label such as O1 counts that element's sites, in the structure's order.", "The values with spin–orbit coupling rest on a further run, with no atom moved and the spins started along c. All the others leave it out. A small change in an actinide's spin doesn't show that the coupling matters little.", "The moments on plutonium are the spins alone, without the orbital moment, which opposes the spin and is usually as large or larger. The real moments on plutonium, and their order, may be quite different, or they may vanish."], "caution": "Some of these results are doubtful; see the notes after them.", "structure": {"cell": {"a": 8.516}, "sites": [["K", "8c", 0.25, 0.25, 0.25], ["Ca", "2a", 0, 0, 0], ["Pu", "6b", 0, 0.5, 0.5], ["O", "12d", 0.25, 0, 0.5], ["O", "12e", 0.275, 0, 0]], "relaxed_in": "r²SCAN+U (U = 1 eV on Pu)", "starting_structure": "a calculated one from the Alexandria database"}, "values": {"magnetic_order": "ferromagnetic", "kind_of_order_is_decided_in_this_method": true, "net_moment_μB_per_formula_unit": 6.0, "magnetisation_T": 0.23, "site_moments_μB": {"Pu": 1.97, "O1": -0.09, "O2": -0.13}, "with_spin_orbit": {"sizes_of_spin_moments_μB": {"Pu": 1.79}, "net_spin_moment_μB_per_formula_unit": 5.66}, "without_it_on_the_same_k_points": {"sizes_of_spin_moments_μB": {"Pu": 1.97}, "net_spin_moment_μB_per_formula_unit": 6.0}, "list_of_orders": [{"order": "parallel spins", "energy_meV_per_magnetic_atom": 0}, {"order": "spins opposed in 1/3 of the Pu–Pu pairs at 4.26 Å and half at 6.02 Å", "energy_meV_per_magnetic_atom": 5.6}, {"order": "spins opposed in 1/3 of the Pu–Pu pairs at 4.26 Å and 2/3 at 6.02 Å", "energy_meV_per_magnetic_atom": 6.0}, {"order": "spins opposed in 2/3 of the Pu–Pu pairs at 4.26 Å and 2/3 at 6.02 Å", "energy_meV_per_magnetic_atom": 11.6}, {"order": "spins opposed in all of the Pu–Pu pairs at 4.26 Å and none at 6.02 Å", "energy_meV_per_magnetic_atom": 16.3}]}, "ground_state": {"method": "r²SCAN+U", "program": "dft", "energy_above_hull_meV_per_atom": 0}, "notes_on_the_results": {"notes": ["By their coarse meshes of k-points, the list's energies can be several meV off.", "The pairs that O bridges at over 140° are Pu–O–Pu at 4.26 Å (180°).", "This is the lowest state found from seven collinear starts. The list's distances and energies, per Pu, are from rougher runs with fewer k-points, on the structure relaxed from parallel spins. With the two compared states relaxed and with the full k-points, the best other state lies 5.3 meV per Pu higher. The list leaves out the state without moments, which lies at +642.", "An order of the f orbitals shifts atoms by up to 0.09 Å, which is averaged out in the structure that is given. Before that averaging, Pu has 6 O (2 at 1.92, 2 at 2.11 and 2 at 2.15 Å).", "The electrons with a U may settle in several states, and this is the lowest that a search found in this cell. The orbitals with a U have less symmetry than the starting structure, and the atoms were free to follow."]}}